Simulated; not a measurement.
{"formula": "CaGeF", "space_group": "R-3m", "property": "elastic stiffness", "method": {"name": "r²SCAN, from the stresses under strains of about 1% with the atoms relaxed, at 0 K", "program": "dft", "known_error": "In our tests of r²SCAN on semiconductors and insulators without moments, the bulk modulus was typically 6% from the measured one (167 crystals), and the shear modulus 4%, mostly too high (57)."}, "notes": ["The constants are the independent ones, in Voigt's notation, with x along a and y in the plane of a and b.", "The first three moduli are a polycrystal's, as Hill's means of Reuss's and Voigt's bounds, and they give the sound speeds and the Debye temperature. The hydrostatic bulk modulus is a single crystal's, in the limit of zero pressure. The minimum conductivity is Cahill's estimate of what vibrations alone would carry in the same solid fully disordered, at high temperature, and isn't the crystal's.", "An elastically stable crystal can still have unstable vibrations.", "The remaining notes are on the crystal's structure and ground state.", "The gap in r²SCAN is typically 20 to 30% too narrow, by our tests."], "structure": {"cell": {"a": 3.923, "c": 24.754}, "sites": [["Ca", "6c", 0, 0, 0.1038], ["Ge", "6c", 0, 0, 0.3546], ["F", "6c", 0, 0, 0.1978]], "relaxed_in": "r²SCAN", "starting_structure": "a calculated one from the Alexandria database"}, "values": {"bulk_modulus_GPa": 67.0, "shear_modulus_GPa": 43.9, "young_modulus_GPa": 108, "poisson_ratio": 0.23, "elastically_stable": true, "elastic_constants_GPa": {"C11": 131, "C12": 42.7, "C13": 37.1, "C33": 110, "C44": 46.0, "C14": 6.0}, "density_g_per_cm3": 3.98, "hydrostatic_bulk_modulus_GPa": 66.7, "bulk_modulus_bounds_GPa": [66.7, 67.4], "shear_modulus_bounds_GPa": [43.5, 44.3], "universal_anisotropy_index": 0.1, "bulk_over_shear_modulus": 1.53, "young_moduli_along_x_y_z_GPa": [110, 110, 94.6], "linear_compressibilities_along_x_y_z_per_TPa": [4.46, 4.46, 6.06], "longitudinal_sound_speed_km_per_s": 5.62, "transverse_sound_speed_km_per_s": 3.32, "mean_sound_speed_km_per_s": 3.68, "debye_temperature_K": 415, "minimum_lattice_thermal_conductivity_W_per_m_K": 0.98}, "ground_state": {"method": "r²SCAN", "program": "dft", "energy_above_hull_meV_per_atom": 55, "magnetic_order": "none"}, "run_times": {"this_property": ["r²SCAN relaxation in a fixed cell for the elastic constants, 4 runs (6 atoms, 200 k-points): from 15 s (3 steps) to 16 s (4 steps) on 4 vCPUs (AMD EPYC), summing to 62 s."]}}